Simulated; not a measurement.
{"formula": "MgAg2Bi", "space_group": "P4/mmm", "property": "orbital make-up of the electronic states", "method": {"name": "r²SCAN, with Löwdin's projections of the states", "program": "our DFT code", "known_error": "In our tests on 61 crystals, our DFT code and VASP agreed within 0.05 eV on a centre and 1 point on a share nine times in ten, but another choice of orbitals often changes a share by 10 to 60% of itself, and typically moves a centre by 0.1 eV, or by 0.3 for an early metal's d and 0.7 for a metal's p."}, "notes": ["Our DFT code projects the states on free atoms' orbitals, made orthogonal by Löwdin's method, and our own script averages over energy, so counts and shares are approximate.", "A shell's centre is the mean energy of the middle 80% of its filled states, over all its element's atoms, and its marks are the means around their 10% and 90% points. Its count includes its share of the bonds, so a formally empty shell has one too.", "Energies are from the Fermi level, and states are counted down to −12 eV, or −17 for Bi 6s and Bi 6p. A shell may have gaps between its marks, so its centre is a mean and needn't be a level. Weight in a distant band can pull a mark far out, and the centre too.", "Densities of states are of both spins, and are converged to about 5%, except beside narrow peaks and in dips. Those at the Fermi level are averaged over about 0.1 eV, so beside a steep edge they take in its tail.", "These states are calculated without spin–orbit coupling, which would split Bi 6p."], "caution": "Some of these results are doubtful; see the notes after them.", "structure": {"cell": {"a": 3.619, "c": 6.509}, "sites": [["Mg", "1a", 0, 0, 0], ["Ag", "2h", 0.5, 0.5, 0.2135], ["Bi", "1b", 0, 0, 0.5]], "relaxed_in": "r²SCAN", "starting_structure": "a calculated one from the Alexandria database"}, "values": {"filled_shells": {"Ag 4d": {"electrons_per_atom": 9.9, "centre_eV": -5.2, "lower_mark_eV": -5.9, "upper_mark_eV": -4.3}, "Bi 6s": {"electrons_per_atom": 1.9, "centre_eV": -11.03, "lower_mark_eV": -12.4, "upper_mark_eV": -4.8}, "Bi 6p": {"electrons_per_atom": 3.8, "centre_eV": -3.05, "lower_mark_eV": -6.1, "upper_mark_eV": -0.6}}, "states_at_the_fermi_level_per_eV_per_atom": 0.21, "mean_states_per_eV_per_atom_in_ranges_from_the_fermi_level": {"−1.5 to 0 eV": 0.32, "−0.3 to 0 eV": 0.26, "0 to 0.3 eV": 0.19, "0 to 1.5 eV": 0.31}, "shares_at_the_fermi_level_percent": {"Bi 6p": 49, "Ag 4d": 6, "Bi 6s": 4, "the rest": 41}, "states_at_the_fermi_level_per_eV_per_atom_of_its_element": {"Ag 4d": 0.024, "Bi 6s": 0.031, "Bi 6p": 0.41}}, "ground_state": {"method": "r²SCAN", "program": "our DFT code", "energy_above_hull_meV_per_atom": 110, "magnetic_order": "none"}, "notes_on_the_results": {"notes": ["Within 1.5 eV of the Fermi level the density of states, per eV and atom and averaged over about 0.1 eV, is highest (0.51) at +1.25 eV. Within 1.5 eV of the Fermi level it is lowest (0.18) at +0.30 eV.", "The rest of the states lies in shells that aren't named, such as most elements' outer s, or in no orbital, as between the atoms. At the Fermi level it is so large that the named shells are a poor description. Most metals' empty p shells aren't projected on, so their neighbours' counts and shares take in part of that weight."]}, "run_times": {"this_property": ["Our DFT code, r²SCAN single point with density of states (4 atoms, 600 k-points, 3,240-point k-mesh for the density of states): 22 s on 4 vCPUs (AMD EPYC)."]}}